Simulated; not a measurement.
{"formula": "La2PdGe3", "space_group": "Pmm2", "property": "optical response and colour of a metal", "method": {"name": "r²SCAN", "program": "dft", "known_error": "In our tests on 21 metals, its reflectance near 633 nm missed the measured one by 4 percentage points in the median, but by 19 to 28 in copper, TiN and AuAl₂, and in an earlier test by 38 in VN."}, "notes": ["The spectrum is that of independent particles, without local fields or spin–orbit coupling. The free electrons' damping isn't calculated, but taken as 0.1 eV. The transitions between bands are smeared by 0.1 eV, and their lifetimes, which would smooth peaks and dips, are left out.", "A reflectance is a flat surface's at normal incidence, and the colour is that of its mirror reflection in daylight. They and ε are means over polarisations. The film is free-standing and has that mean ε, and the sunlight is AM1.5G. The sphere is far smaller than the wavelength, and a value for a range is a mean over photon energy.", "r²SCAN misplaces the f levels of La, so the transitions from or to them are unreliable.", "The lowest plasmon is taken as the first energy at which ε₁ rises through zero with an ε₂ under 2, or under 5 if that zero is sharp. The strongest peak of energy loss can lie far higher. Over 8 eV ε₁ often grazes zero, so the plasmon can be many eV wide, and another zero could have counted. Its energy hasn't been tested against measurement."], "structure": {"cell": {"a": 4.29, "b": 4.42, "c": 7.366}, "sites": [["La", "1a", 0, 0, 0], ["La", "1b", 0, 0.5, 0.5016], ["Pd", "1c", 0.5, 0, 0.3292], ["Ge", "1c", 0.5, 0, 0.6642], ["Ge", "1d", 0.5, 0.5, 0.1738], ["Ge", "1d", 0.5, 0.5, 0.8345]], "relaxed_in": "r²SCAN", "starting_structure": "a guess, made by putting other elements into another crystal's structure, and relaxing or resizing it with learned potentials"}, "values": {"unscreened_plasma_energy_of_free_electrons_eV": 2.89, "least_unscreened_plasma_energy_over_polarisations_eV": 2.34, "polarisation_of_plasmon_and_onset": "along b", "lowest_plasmon_eV": 13.27, "interband_onset_eV": null, "reflectance_percent": {"450 nm": 47, "550 nm": 50, "633 nm": 50, "650 nm": 50}, "permittivity_at_633_nm": {"ε1": 4.5, "ε2": 20}, "interband_ε2": {"0.5 eV": 35, "0.75 eV": 37, "1 eV": 23, "1.25 eV": 26, "1.5 eV": 24, "2 eV": 19, "3 eV": 14, "5 eV": 9.1}, "colour_CIELAB": {"L*": 76, "a*": 0, "b*": 3, "C*": 3}, "sunlight_absorbed_by_an_opaque_piece_percent": 48, "daylight_through_a_10_nm_film_percent": 25, "width_of_hyperbolic_range_eV": 0.0, "absorption_of_a_small_sphere_in_water_um2_per_um3": {"400 to 700 nm": 14, "700 to 1350 nm": 5.4}, "mean_interband_ε2_from_800_to_2500_nm": 29}, "ground_state": {"method": "r²SCAN", "program": "dft", "energy_above_hull_meV_per_atom": 27, "magnetic_order": "none"}, "notes_on_the_results": {"notes": ["The free electrons' plasma energy is 2.89 eV (2.9 along a, 3.3 along b and 2.3 along c). The plasmon is given for light polarised along b, where the crystal conducts best. That polarisation's ε₁ first rises through zero at 0.47 eV, but with an ε₂ of 47 that is too damped to count as a plasmon. The lowest zero that is sharp, or has little loss, is the plasmon at 13.27 eV.", "Up to 8 eV, the mean ε₂ of the transitions between bands has a local peak of 41 at 0.6 eV. For light polarised along b, the ε₂ of the transitions between bands is already over 1 at 0.3 eV, the lowest energy that is looked at, so no onset is given. A clear window, in which it stays under 1 just above the plasmon, is looked for only where the plasmon lies under 5 eV.", "At 633 nm, by axis, ε is 9.5 + 15i along a, 0.27 + 21i along b and 3.8 + 23i along c. Depending on the polarisation, it reflects 43% along a, 54% along b and 54% along c, a contrast of 11 points.", "The absorption of a small sphere of it in water has no strong, clear peak between 0.5 and 5 eV, but rises to 55 μm² per μm³ by 5 eV. The sphere's plasmon needs ε₁ near −3.5 and a small ε₂.", "From 1.98 eV to 4.79 eV, ε₁ is negative for one polarisation and positive for another, and that is the widest of several such stretches. But to count as hyperbolic it has to be larger in size than ε₂ in both, and no such range is 0.05 eV wide. Within that stretch it comes nearest at 4.61 eV, where ε is 1.7 + 9.7i along a, −1.9 + 10i along b and −0.87 + 10i along c.", "The remaining notes are on the crystal's structure and ground state.", "The crystal lies 27 meV per atom above another structure of this formula, one from Alexandria in space group Fmmm."]}, "run_times": {"this_property": ["r²SCAN single point with independent-particle optics (6 atoms, 392 k-points, 196-point k-mesh for the optics, 111 bands, k·p interpolation between the k-points): 94 s on 4 vCPUs (Intel Xeon)."]}}